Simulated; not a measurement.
{"material": "amorphous Hf₀.₈Zr₀.₂O₁.₇₁N₀.₁₉ on GaN", "family": "amorphous insulators on GaN and silicon carbide", "design": {"channel": "GaN", "host": "Hf", "guest": "Zr", "share": 0.2, "nitrogen": 0.1}, "what": "one periodic stack of amorphous Hf₀.₈Zr₀.₂O₁.₇₁N₀.₁₉ and GaN(0001), with two interfaces", "formula": "Ga120Hf29Zr7H18N128O69", "method": "Quenched from the melt with the learned potential PET-MAD, and partly relaxed in r²SCAN with the channel's inner planes held. The barriers use this stack's line-up, HSE06 edges for the channel, and dielectric-dependent PBE0 edges for the vibrating glass. The channel is two mirrored halves, whose backs are capped with hydrogen and face each other across a gap.", "check_against_measurements": {"summary": "Barriers for holes were compared with 18 photoemission values from three groups, mostly of simple oxides on GaN. A change of insulator within one group's values was 0.63 eV off, against 1.03 eV for predicting no change, but among the metal oxides alone it was hardly better than predicting no change. Barriers for electrons failed the same check (1.6 eV off, no better than no change), and oxynitrides, the interface's own dipole and the other properties are unchecked.", "properties": {"barrier for holes": {"bar": "missed, with an error in a change of 0.63 eV, where 0.5 was allowed and predicting no change gives 1.03", "least_change_taken_as_resolved": "0.65 eV"}}, "failed": {"barrier for electrons": "an error in a change of 1.63 eV, against a bar of 0.50 and 1.60 for predicting no change"}}, "known_limit": "Against 12 measured cases on GaN and SiC, ten of this method's conduction edges were within about 0.8 eV, as often high as low. MgO's was about 3 eV too low, and that of an oxide of Al and Ti 1.5 eV too high. So a change in the barrier for electrons between insulators was no better than predicting none.", "caveats": ["By our own rule, a cell is partly crystallised if its cations' strongest Bragg peak is over half a perfect crystal's. Glassy ones have 0.15 to 0.4 of it, and some lie between.", "The hybrid's gaps of these glasses can miss those of real films by about 2 eV either way. Silica's is 9.9 eV against a measured 8.9 (Afanas'ev and Stesmans, 2000), and MgO's barriers on GaN are 2.3 eV for holes and 0.1 for electrons, against a measured 1.2 and 2.8 (Supardan and colleagues, 2019)."], "against_photoemission": "This very pair wasn't compared. In the check's HfO₂ on GaN, the barrier for holes is 0.31 eV above the median of 2 series of measurements (whose values span 1.3 eV). Nitrogen moves the valence edge, and this design may miss by another amount.", "quench_ps": 13.8, "partly_crystallised": false, "strongest_bragg_peak_of_the_cations": 0.428, "barriers_ev": {"electrons": 1.224, "holes": 0.907}, "r2scan_gap_at_one_k_point_ev": 2.43, "largest_force_left_ev_angstrom": 0.065, "structure_from_learned_potential": {"lattice_angstrom": [[9.567, 5.524, 0.0], [-9.567, 5.524, 0.0], [0.0, 0.0, 44.536]], "sites_fractional": [["Ga", 0.9977, 0.4981, 0.6304], ["Ga", 0.1643, 0.8309, 0.6288], ["Ga", 0.9958, 0.999, 0.6284], ["Ga", 0.165, 0.3326, 0.6271], ["Ga", 0.3275, 0.6628, 0.6281], ["Ga", 0.3269, 0.1636, 0.6318], ["Ga", 0.4973, 0.4984, 0.6303], ["Ga", 0.6588, 0.8283, 0.6263], ["Ga", 0.4963, 0.9973, 0.63], ["Ga", 0.6635, 0.3307, 0.6334], ["Ga", 0.8302, 0.6688, 0.632], ["Ga", 0.8281, 0.162, 0.6299], ["N", 0.1618, 0.6641, 0.6147], ["N", 0.3309, 0.9996, 0.6164], ["N", 0.1636, 0.1642, 0.6151], ["N", 0.3326, 0.4988, 0.6146], ["N", 0.4932, 0.8317, 0.6146], ["N", 0.4951, 0.3279, 0.617], ["N", 0.6649, 0.6636, 0.6148], ["N", 0.8286, 0.9967, 0.6146], ["N", 0.6616, 0.1649, 0.616], ["N", 0.8304, 0.4999, 0.6172], ["N", 0.9974, 0.8324, 0.6158], ["N", 0.9952, 0.3309, 0.6157], ["Ga", 0.1658, 0.6661, 0.5713], ["Ga", 0.3334, 0.0006, 0.572], ["Ga", 0.167, 0.1661, 0.5714], ["Ga", 0.3343, 0.5001, 0.5712], ["Ga", 0.4989, 0.8336, 0.571], ["Ga", 0.4997, 0.3322, 0.5728], ["Ga", 0.6668, 0.6655, 0.5714], ["Ga", 0.8331, 0.0003, 0.5711], ["Ga", 0.6659, 0.1671, 0.5722], ["Ga", 0.8325, 0.4998, 0.5729], ["Ga", 0.999, 0.8325, 0.5718], ["Ga", 0.9988, 0.3332, 0.5717], ["N", 0.0, 0.5, 0.5573], ["N", 0.1667, 0.8333, 0.5573], ["N", 0.0, 0.0, 0.5573], ["N", 0.1667, 0.3333, 0.5573], ["N", 0.3333, 0.6667, 0.5573], ["N", 0.3333, 0.1667, 0.5573], ["N", 0.5, 0.5, 0.5573], ["N", 0.6667, 0.8333, 0.5573], ["N", 0.5, 0.0, 0.5573], ["N", 0.6667, 0.3333, 0.5573], ["N", 0.8333, 0.6667, 0.5573], ["N", 0.8333, 0.1667, 0.5573], ["Ga", 0.0, 0.5, 0.5134], ["Ga", 0.1667, 0.8333, 0.5134], ["Ga", 0.0, 0.0, 0.5134], ["Ga", 0.1667, 0.3333, 0.5134], ["Ga", 0.3333, 0.6667, 0.5134], ["Ga", 0.3333, 0.1667, 0.5134], ["Ga", 0.5, 0.5, 0.5134], ["Ga", 0.6667, 0.8333, 0.5134], ["Ga", 0.5, 0.0, 0.5134], ["Ga", 0.6667, 0.3333, 0.5134], ["Ga", 0.8333, 0.6667, 0.5134], ["Ga", 0.8333, 0.1667, 0.5134], ["N", 0.1667, 0.6667, 0.499], ["N", 0.3333, 1.0, 0.499], ["N", 0.1667, 0.1667, 0.499], ["N", 0.3333, 0.5, 0.499], ["N", 0.5, 0.8333, 0.499], ["N", 0.5, 0.3333, 0.499], ["N", 0.6667, 0.6667, 0.499], ["N", 0.8333, 1.0, 0.499], ["N", 0.6667, 0.1667, 0.499], ["N", 0.8333, 0.5, 0.499], ["N", 0.0, 0.8333, 0.499], ["N", 1.0, 0.3333, 0.499], ["Ga", 0.1667, 0.6667, 0.4551], ["Ga", 0.3333, 1.0, 0.4551], ["Ga", 0.1667, 0.1667, 0.4551], ["Ga", 0.3333, 0.5, 0.4551], ["Ga", 0.5, 0.8333, 0.4551], ["Ga", 0.5, 0.3333, 0.4551], ["Ga", 0.6667, 0.6667, 0.4551], ["Ga", 0.8333, 1.0, 0.4551], ["Ga", 0.6667, 0.1667, 0.4551], ["Ga", 0.8333, 0.5, 0.4551], ["Ga", 0.0, 0.8333, 0.4551], ["Ga", 1.0, 0.3333, 0.4551], ["N", 0.0, 0.5, 0.4407], ["N", 0.1667, 0.8333, 0.4407], ["N", 0.0, 0.0, 0.4407], ["N", 0.1667, 0.3333, 0.4407], ["N", 0.3333, 0.6667, 0.4407], ["N", 0.3333, 0.1667, 0.4407], ["N", 0.5, 0.5, 0.4407], ["N", 0.6667, 0.8333, 0.4407], ["N", 0.5, 0.0, 0.4407], ["N", 0.6667, 0.3333, 0.4407], ["N", 0.8333, 0.6667, 0.4407], ["N", 0.8333, 0.1667, 0.4407], ["Ga", 0.0, 0.5, 0.3967], ["Ga", 0.1667, 0.8333, 0.3967], ["Ga", 0.0, 0.0, 0.3967], ["Ga", 0.1667, 0.3333, 0.3967], ["Ga", 0.3333, 0.6667, 0.3967], ["Ga", 0.3333, 0.1667, 0.3967], ["Ga", 0.5, 0.5, 0.3967], ["Ga", 0.6667, 0.8333, 0.3967], ["Ga", 0.5, 0.0, 0.3967], ["Ga", 0.6667, 0.3333, 0.3967], ["Ga", 0.8333, 0.6667, 0.3967], ["Ga", 0.8333, 0.1667, 0.3967], ["N", 0.1667, 0.6667, 0.3824], ["N", 0.3333, 1.0, 0.3824], ["N", 0.1667, 0.1667, 0.3824], ["N", 0.3333, 0.5, 0.3824], ["N", 0.5, 0.8333, 0.3824], ["N", 0.5, 0.3333, 0.3824], ["N", 0.6667, 0.6667, 0.3824], ["N", 0.8333, 1.0, 0.3824], ["N", 0.6667, 0.1667, 0.3824], ["N", 0.8333, 0.5, 0.3824], ["N", 0.0, 0.8333, 0.3824], ["N", 1.0, 0.3333, 0.3824], ["H", 0.3333, 1.0, 0.3595], ["H", 0.1667, 0.1667, 0.3595], ["H", 0.3333, 0.5, 0.3595], ["H", 0.5, 0.8333, 0.3595], ["H", 0.6667, 0.6667, 0.3595], ["H", 0.6667, 0.1667, 0.3595], ["H", 0.8333, 0.5, 0.3595], ["H", 0.0, 0.8333, 0.3595], ["H", 1.0, 0.3333, 0.3595], ["Ga", 0.0024, 0.5008, 0.9993], ["Ga", 0.1688, 0.8346, 0.0014], ["Ga", 0.0014, 0.0025, 0.0001], ["Ga", 0.1669, 0.3355, 0.0003], ["Ga", 0.3349, 0.6689, 0.9988], ["Ga", 0.338, 0.1685, 0.9999], ["Ga", 0.5002, 0.4994, 0.0012], ["Ga", 0.6707, 0.8356, 0.0006], ["Ga", 0.5034, 0.0041, 0.0004], ["Ga", 0.6707, 0.3409, 0.9998], ["Ga", 0.8375, 0.6706, 0.0015], ["Ga", 0.8373, 0.1662, 0.0014], ["N", 0.1688, 0.6678, 0.0143], ["N", 0.3354, 0.0017, 0.0145], ["N", 0.1704, 0.1696, 0.0138], ["N", 0.3344, 0.5029, 0.0145], ["N", 0.5025, 0.8363, 0.014], ["N", 0.5027, 0.3352, 0.0151], ["N", 0.6677, 0.6668, 0.0144], ["N", 0.835, 0.9978, 0.0159], ["N", 0.67, 0.1717, 0.0136], ["N", 0.8377, 0.503, 0.0143], ["N", 0.0039, 0.8361, 0.0152], ["N", 0.0018, 0.335, 0.0148], ["Ga", 0.167, 0.6665, 0.0581], ["Ga", 0.3336, 0.0004, 0.0584], ["Ga", 0.1672, 0.1671, 0.0579], ["Ga", 0.3333, 0.5006, 0.0582], ["Ga", 0.5001, 0.8335, 0.058], ["Ga", 0.5005, 0.3335, 0.0585], ["Ga", 0.6668, 0.6668, 0.0584], ["Ga", 0.8336, 0.9993, 0.0589], ["Ga", 0.6672, 0.1675, 0.058], ["Ga", 0.8342, 0.5001, 0.0582], ["Ga", 0.0007, 0.834, 0.0586], ["Ga", 0.0005, 0.3338, 0.0584], ["N", 0.0, 0.5, 0.0727], ["N", 0.1667, 0.8333, 0.0727], ["N", 0.0, 0.0, 0.0727], ["N", 0.1667, 0.3333, 0.0727], ["N", 0.3333, 0.6667, 0.0727], ["N", 0.3333, 0.1667, 0.0727], ["N", 0.5, 0.5, 0.0727], ["N", 0.6667, 0.8333, 0.0727], ["N", 0.5, 0.0, 0.0727], ["N", 0.6667, 0.3333, 0.0727], ["N", 0.8333, 0.6667, 0.0727], ["N", 0.8333, 0.1667, 0.0727], ["Ga", 0.0, 0.5, 0.1166], ["Ga", 0.1667, 0.8333, 0.1166], ["Ga", 0.0, 0.0, 0.1166], ["Ga", 0.1667, 0.3333, 0.1166], ["Ga", 0.3333, 0.6667, 0.1166], ["Ga", 0.3333, 0.1667, 0.1166], ["Ga", 0.5, 0.5, 0.1166], ["Ga", 0.6667, 0.8333, 0.1166], ["Ga", 0.5, 0.0, 0.1166], ["Ga", 0.6667, 0.3333, 0.1166], ["Ga", 0.8333, 0.6667, 0.1166], ["Ga", 0.8333, 0.1667, 0.1166], ["N", 0.1667, 0.6667, 0.131], ["N", 0.3333, 1.0, 0.131], ["N", 0.1667, 0.1667, 0.131], ["N", 0.3333, 0.5, 0.131], ["N", 0.5, 0.8333, 0.131], ["N", 0.5, 0.3333, 0.131], ["N", 0.6667, 0.6667, 0.131], ["N", 0.8333, 1.0, 0.131], ["N", 0.6667, 0.1667, 0.131], ["N", 0.8333, 0.5, 0.131], ["N", 0.0, 0.8333, 0.131], ["N", 1.0, 0.3333, 0.131], ["Ga", 0.1667, 0.6667, 0.1749], ["Ga", 0.3333, 1.0, 0.1749], ["Ga", 0.1667, 0.1667, 0.1749], ["Ga", 0.3333, 0.5, 0.1749], ["Ga", 0.5, 0.8333, 0.1749], ["Ga", 0.5, 0.3333, 0.1749], ["Ga", 0.6667, 0.6667, 0.1749], ["Ga", 0.8333, 1.0, 0.1749], ["Ga", 0.6667, 0.1667, 0.1749], ["Ga", 0.8333, 0.5, 0.1749], ["Ga", 0.0, 0.8333, 0.1749], ["Ga", 1.0, 0.3333, 0.1749], ["N", 0.0, 0.5, 0.1893], ["N", 0.1667, 0.8333, 0.1893], ["N", 0.0, 0.0, 0.1893], ["N", 0.1667, 0.3333, 0.1893], ["N", 0.3333, 0.6667, 0.1893], ["N", 0.3333, 0.1667, 0.1893], ["N", 0.5, 0.5, 0.1893], ["N", 0.6667, 0.8333, 0.1893], ["N", 0.5, 0.0, 0.1893], ["N", 0.6667, 0.3333, 0.1893], ["N", 0.8333, 0.6667, 0.1893], ["N", 0.8333, 0.1667, 0.1893], ["Ga", 0.0, 0.5, 0.2333], ["Ga", 0.1667, 0.8333, 0.2333], ["Ga", 0.0, 0.0, 0.2333], ["Ga", 0.1667, 0.3333, 0.2333], ["Ga", 0.3333, 0.6667, 0.2333], ["Ga", 0.3333, 0.1667, 0.2333], ["Ga", 0.5, 0.5, 0.2333], ["Ga", 0.6667, 0.8333, 0.2333], ["Ga", 0.5, 0.0, 0.2333], ["Ga", 0.6667, 0.3333, 0.2333], ["Ga", 0.8333, 0.6667, 0.2333], ["Ga", 0.8333, 0.1667, 0.2333], ["N", 0.1667, 0.6667, 0.2476], ["N", 0.3333, 1.0, 0.2476], ["N", 0.1667, 0.1667, 0.2476], ["N", 0.3333, 0.5, 0.2476], ["N", 0.5, 0.8333, 0.2476], ["N", 0.5, 0.3333, 0.2476], ["N", 0.6667, 0.6667, 0.2476], ["N", 0.8333, 1.0, 0.2476], ["N", 0.6667, 0.1667, 0.2476], ["N", 0.8333, 0.5, 0.2476], ["N", 0.0, 0.8333, 0.2476], ["N", 1.0, 0.3333, 0.2476], ["H", 0.3333, 1.0, 0.2705], ["H", 0.1667, 0.1667, 0.2705], ["H", 0.3333, 0.5, 0.2705], ["H", 0.5, 0.8333, 0.2705], ["H", 0.6667, 0.6667, 0.2705], ["H", 0.6667, 0.1667, 0.2705], ["H", 0.8333, 0.5, 0.2705], ["H", 0.0, 0.8333, 0.2705], ["H", 1.0, 0.3333, 0.2705], ["O", 0.0944, 0.1619, 0.7818], ["Hf", 0.7536, 0.5456, 0.9257], ["O", 0.6253, 0.6061, 0.9064], ["O", 0.322, 0.6515, 0.6694], ["Hf", 0.4981, 0.66, 0.9345], ["O", 0.2005, 0.68, 0.9061], ["O", 0.719, 0.3774, 0.9009], ["Hf", 0.9019, 0.8459, 0.8264], ["O", 0.5156, 0.4979, 0.6707], ["O", 0.0848, 0.5676, 0.7282], ["O", 0.0032, 0.5788, 0.7849], ["O", 0.3734, 0.6093, 0.7202], ["Hf", 0.3954, 0.6394, 0.8119], ["O", 0.1764, 0.8393, 0.9582], ["Zr", 1.0, 0.4501, 0.8207], ["N", 0.0929, 0.8311, 0.7277], ["O", 0.0552, 0.8263, 0.8417], ["Hf", 0.4587, 0.2232, 0.7538], ["O", 0.5605, 0.9699, 0.8231], ["N", 0.6706, 0.3294, 0.6761], ["O", 0.4427, 0.2639, 0.9043], ["O", 0.0076, 0.9857, 0.9597], ["Hf", 0.9614, 0.1932, 0.7527], ["Zr", 0.5068, 0.9065, 0.8681], ["O", 0.4901, 0.4967, 0.9591], ["O", 0.3364, 0.4755, 0.7788], ["O", 0.0028, 0.3176, 0.9015], ["Hf", 0.3588, 0.9391, 0.8113], ["N", 0.9408, 0.0085, 0.7298], ["O", 0.197, 0.9058, 0.7834], ["O", 0.2534, 0.1193, 0.7323], ["Hf", 0.8215, 0.2924, 0.8815], ["N", 0.6548, 0.9213, 0.7214], ["O", 0.9619, 0.2644, 0.8452], ["O", 0.7304, 0.6887, 0.8382], ["Hf", 0.8003, 0.861, 0.6937], ["O", 0.1645, 0.9244, 0.8994], ["O", 0.43, 0.0129, 0.9], ["O", 0.4919, 0.1227, 0.7211], ["O", 0.9181, 0.3058, 0.786], ["Hf", 0.5698, 0.2741, 0.8186], ["O", 0.3952, 0.2741, 0.7942], ["N", 0.9212, 0.6852, 0.9034], ["O", 0.1808, 0.1812, 0.9044], ["O", 0.0279, 0.5174, 0.6724], ["O", 0.6851, 0.6941, 0.727], ["Hf", 0.2988, 0.1069, 0.8792], ["Hf", 0.4771, 0.8098, 0.6972], ["O", 0.493, 0.0138, 0.9582], ["Hf", 0.6778, 0.1663, 0.6968], ["O", 0.279, 0.1286, 0.6736], ["Hf", 0.3219, 0.3177, 0.9343], ["Hf", 0.2475, 0.3062, 0.8103], ["O", 0.8197, 0.2567, 0.7313], ["O", 0.5136, 0.4066, 0.7318], ["O", 0.7113, 0.1623, 0.9185], ["Zr", 0.1472, 0.4892, 0.93], ["Hf", 0.1761, 0.4878, 0.6976], ["O", 0.6707, 0.3643, 0.9581], ["Hf", 0.0785, 0.7195, 0.8757], ["Hf", 0.1791, 0.736, 0.7567], ["N", 0.8339, 0.687, 0.6757], ["Hf", 0.0216, 0.8502, 0.9352], ["O", 0.6359, 0.8149, 0.6678], ["Hf", 0.8545, 0.4259, 0.7566], ["Hf", 0.1299, 0.1671, 0.6971], ["O", 0.0189, 0.4949, 0.9583], ["Hf", 0.7291, 0.8678, 0.7574], ["Zr", 0.566, 0.5662, 0.8615], ["O", 0.6634, 0.8259, 0.9583], ["O", 0.409, 0.1074, 0.8418], ["O", 0.5019, 0.726, 0.8515], ["O", 0.1893, 0.4892, 0.8199], ["O", 0.8025, 0.1397, 0.6703], ["O", 0.8935, 0.8447, 0.7817], ["O", 0.5625, 0.7134, 0.7803], ["O", 0.3964, 0.4735, 0.8349], ["O", 0.1639, 0.8245, 0.6708], ["Hf", 0.5553, 0.1966, 0.9308], ["O", 0.5859, 0.4068, 0.8484], ["O", 0.9719, 0.5142, 0.8613], ["Zr", 0.2936, 0.9784, 0.7016], ["O", 0.4859, 0.1044, 0.7852], ["O", 0.3215, 0.7548, 0.7894], ["O", 0.7162, 0.0772, 0.8686], ["O", 0.4833, 0.981, 0.6736], ["Zr", 0.0751, 0.9683, 0.7577], ["Hf", 0.9969, 0.6659, 0.696], ["N", 0.1188, 0.3125, 0.7247], ["O", 0.1887, 0.1735, 0.8479], ["O", 0.1826, 0.3494, 0.9582], ["O", 0.1681, 0.3308, 0.6688], ["O", 0.3361, 0.8344, 0.7244], ["O", 0.3395, 0.4933, 0.9109], ["O", 0.8497, 0.1312, 0.9625], ["O", 0.5317, 0.8416, 0.9108], ["O", 0.8905, 0.0095, 0.8401], ["O", 0.7492, 0.2812, 0.8333], ["Hf", 0.659, 0.4948, 0.6951], ["O", 0.6686, 0.3615, 0.7759], ["Zr", 0.0196, 0.1545, 0.8768], ["Hf", 0.779, 0.1071, 0.823], ["Hf", 0.3375, 0.8444, 0.9334], ["O", 0.8898, 0.0, 0.904], ["O", 0.3694, 0.1897, 0.9587], ["O", 0.8305, 0.5348, 0.7243], ["O", 0.3069, 0.8264, 0.8509], ["Hf", 0.4796, 0.5593, 0.747], ["N", 0.339, 0.6775, 0.9559], ["Hf", 0.7506, 0.0059, 0.931], ["O", 0.8555, 0.6831, 0.96], ["O", 0.9789, 0.0083, 0.6706], ["O", 0.7894, 0.0362, 0.782]]}, "structure_after_r2scan": {"lattice_angstrom": [[9.567, 5.524, 0.0], [-9.567, 5.524, 0.0], [0.0, 0.0, 44.536]], "sites_fractional": [["Ga", 0.9986, 0.4983, 0.6303], ["Ga", 0.1654, 0.8311, 0.6288], ["Ga", 0.9964, 0.999, 0.6284], ["Ga", 0.166, 0.3327, 0.6273], ["Ga", 0.3287, 0.663, 0.6282], ["Ga", 0.3272, 0.1634, 0.6317], ["Ga", 0.4986, 0.4987, 0.6302], ["Ga", 0.6599, 0.8285, 0.6263], ["Ga", 0.4974, 0.9976, 0.6302], ["Ga", 0.6647, 0.3317, 0.633], ["Ga", 0.8315, 0.6693, 0.6319], ["Ga", 0.8289, 0.1619, 0.6299], ["N", 0.163, 0.6644, 0.6146], ["N", 0.3321, 0.9998, 0.6163], ["N", 0.1641, 0.1643, 0.6151], ["N", 0.3334, 0.499, 0.6147], ["N", 0.4942, 0.8321, 0.6146], ["N", 0.4955, 0.3281, 0.6169], ["N", 0.6658, 0.664, 0.6147], ["N", 0.8293, 0.9969, 0.6145], ["N", 0.6625, 0.165, 0.616], ["N", 0.8319, 0.5006, 0.617], ["N", 0.999, 0.8332, 0.6157], ["N", 0.9961, 0.3309, 0.6158], ["Ga", 0.1659, 0.6662, 0.5713], ["Ga", 0.3336, 0.0006, 0.5721], ["Ga", 0.167, 0.1662, 0.5714], ["Ga", 0.3343, 0.5002, 0.5713], ["Ga", 0.499, 0.8337, 0.5711], ["Ga", 0.4997, 0.3322, 0.5728], ["Ga", 0.667, 0.6656, 0.5715], ["Ga", 0.8332, 0.0003, 0.5712], ["Ga", 0.6659, 0.167, 0.5723], ["Ga", 0.8328, 0.5001, 0.5728], ["Ga", 0.9992, 0.8326, 0.5718], ["Ga", 0.999, 0.3333, 0.5718], ["N", 0.0, 0.5, 0.5573], ["N", 0.1667, 0.8333, 0.5573], ["N", 0.0, 0.0, 0.5573], ["N", 0.1667, 0.3333, 0.5573], ["N", 0.3333, 0.6667, 0.5573], ["N", 0.3333, 0.1667, 0.5573], ["N", 0.5, 0.5, 0.5573], ["N", 0.6667, 0.8333, 0.5573], ["N", 0.5, 0.0, 0.5573], ["N", 0.6667, 0.3333, 0.5573], ["N", 0.8333, 0.6667, 0.5573], ["N", 0.8333, 0.1667, 0.5573], ["Ga", 0.0, 0.5, 0.5134], ["Ga", 0.1667, 0.8333, 0.5134], ["Ga", 0.0, 0.0, 0.5134], ["Ga", 0.1667, 0.3333, 0.5134], ["Ga", 0.3333, 0.6667, 0.5134], ["Ga", 0.3333, 0.1667, 0.5134], ["Ga", 0.5, 0.5, 0.5134], ["Ga", 0.6667, 0.8333, 0.5134], ["Ga", 0.5, 0.0, 0.5134], ["Ga", 0.6667, 0.3333, 0.5134], ["Ga", 0.8333, 0.6667, 0.5134], ["Ga", 0.8333, 0.1667, 0.5134], ["N", 0.1667, 0.6667, 0.499], ["N", 0.3333, 1.0, 0.499], ["N", 0.1667, 0.1667, 0.499], ["N", 0.3333, 0.5, 0.499], ["N", 0.5, 0.8333, 0.499], ["N", 0.5, 0.3333, 0.499], ["N", 0.6667, 0.6667, 0.499], ["N", 0.8333, 1.0, 0.499], ["N", 0.6667, 0.1667, 0.499], ["N", 0.8333, 0.5, 0.499], ["N", 0.0, 0.8333, 0.499], ["N", 1.0, 0.3333, 0.499], ["Ga", 0.1667, 0.6667, 0.4551], ["Ga", 0.3333, 1.0, 0.4551], ["Ga", 0.1667, 0.1667, 0.4551], ["Ga", 0.3333, 0.5, 0.4551], ["Ga", 0.5, 0.8333, 0.4551], ["Ga", 0.5, 0.3333, 0.4551], ["Ga", 0.6667, 0.6667, 0.4551], ["Ga", 0.8333, 1.0, 0.4551], ["Ga", 0.6667, 0.1667, 0.4551], ["Ga", 0.8333, 0.5, 0.4551], ["Ga", 0.0, 0.8333, 0.4551], ["Ga", 1.0, 0.3333, 0.4551], ["N", 0.0, 0.5, 0.4407], ["N", 0.1667, 0.8333, 0.4407], ["N", 0.0, 0.0, 0.4407], ["N", 0.1667, 0.3333, 0.4407], ["N", 0.3333, 0.6667, 0.4407], ["N", 0.3333, 0.1667, 0.4407], ["N", 0.5, 0.5, 0.4407], ["N", 0.6667, 0.8333, 0.4407], ["N", 0.5, 0.0, 0.4407], ["N", 0.6667, 0.3333, 0.4407], ["N", 0.8333, 0.6667, 0.4407], ["N", 0.8333, 0.1667, 0.4407], ["Ga", 0.0, 0.5, 0.3967], ["Ga", 0.1667, 0.8333, 0.3967], ["Ga", 0.0, 0.0, 0.3967], ["Ga", 0.1667, 0.3333, 0.3967], ["Ga", 0.3333, 0.6667, 0.3967], ["Ga", 0.3333, 0.1667, 0.3967], ["Ga", 0.5, 0.5, 0.3967], ["Ga", 0.6667, 0.8333, 0.3967], ["Ga", 0.5, 0.0, 0.3967], ["Ga", 0.6667, 0.3333, 0.3967], ["Ga", 0.8333, 0.6667, 0.3967], ["Ga", 0.8333, 0.1667, 0.3967], ["N", 0.1667, 0.6667, 0.3824], ["N", 0.3333, 1.0, 0.3824], ["N", 0.1667, 0.1667, 0.3824], ["N", 0.3333, 0.5, 0.3824], ["N", 0.5, 0.8333, 0.3824], ["N", 0.5, 0.3333, 0.3824], ["N", 0.6667, 0.6667, 0.3824], ["N", 0.8333, 1.0, 0.3824], ["N", 0.6667, 0.1667, 0.3824], ["N", 0.8333, 0.5, 0.3824], ["N", 0.0, 0.8333, 0.3824], ["N", 1.0, 0.3333, 0.3824], ["H", 0.3333, 1.0, 0.3595], ["H", 0.1667, 0.1667, 0.3595], ["H", 0.3333, 0.5, 0.3595], ["H", 0.5, 0.8333, 0.3595], ["H", 0.6667, 0.6667, 0.3595], ["H", 0.6667, 0.1667, 0.3595], ["H", 0.8333, 0.5, 0.3595], ["H", 0.0, 0.8333, 0.3595], ["H", 1.0, 0.3333, 0.3595], ["Ga", 0.0027, 0.5005, 0.9994], ["Ga", 0.1695, 0.8337, 0.0024], ["Ga", 0.0013, 0.0021, 0.0002], ["Ga", 0.1675, 0.3351, 0.0], ["Ga", 0.3349, 0.6694, 0.9982], ["Ga", 0.3382, 0.1689, 0.9998], ["Ga", 0.5003, 0.4995, 0.0007], ["Ga", 0.6707, 0.8353, 0.0004], ["Ga", 0.503, 0.004, 1.0], ["Ga", 0.6704, 0.3405, 0.9996], ["Ga", 0.8373, 0.6698, 0.0019], ["Ga", 0.8369, 0.1658, 0.0014], ["N", 0.169, 0.6667, 0.0146], ["N", 0.3363, 0.0024, 0.0146], ["N", 0.1705, 0.1694, 0.0138], ["N", 0.3348, 0.5031, 0.0142], ["N", 0.5028, 0.8367, 0.0137], ["N", 0.503, 0.3357, 0.0149], ["N", 0.6678, 0.6668, 0.0143], ["N", 0.8349, 0.9975, 0.0159], ["N", 0.6695, 0.1715, 0.0135], ["N", 0.8377, 0.5023, 0.0144], ["N", 0.004, 0.8358, 0.0154], ["N", 0.0022, 0.3344, 0.0146], ["Ga", 0.1672, 0.6661, 0.0582], ["Ga", 0.334, 0.0008, 0.0584], ["Ga", 0.1673, 0.1672, 0.0578], ["Ga", 0.3334, 0.5008, 0.0579], ["Ga", 0.5, 0.8336, 0.0578], ["Ga", 0.5005, 0.3337, 0.0584], ["Ga", 0.6665, 0.6668, 0.0583], ["Ga", 0.8335, 0.9992, 0.0588], ["Ga", 0.6669, 0.1675, 0.0579], ["Ga", 0.8341, 0.5, 0.0582], ["Ga", 0.0006, 0.834, 0.0587], ["Ga", 0.0007, 0.3338, 0.0582], ["N", 0.0, 0.5, 0.0727], ["N", 0.1667, 0.8333, 0.0727], ["N", 0.0, 0.0, 0.0727], ["N", 0.1667, 0.3333, 0.0727], ["N", 0.3333, 0.6667, 0.0727], ["N", 0.3333, 0.1667, 0.0727], ["N", 0.5, 0.5, 0.0727], ["N", 0.6667, 0.8333, 0.0727], ["N", 0.5, 0.0, 0.0727], ["N", 0.6667, 0.3333, 0.0727], ["N", 0.8333, 0.6667, 0.0727], ["N", 0.8333, 0.1667, 0.0727], ["Ga", 0.0, 0.5, 0.1166], ["Ga", 0.1667, 0.8333, 0.1166], ["Ga", 0.0, 0.0, 0.1166], ["Ga", 0.1667, 0.3333, 0.1166], ["Ga", 0.3333, 0.6667, 0.1166], ["Ga", 0.3333, 0.1667, 0.1166], ["Ga", 0.5, 0.5, 0.1166], ["Ga", 0.6667, 0.8333, 0.1166], ["Ga", 0.5, 0.0, 0.1166], ["Ga", 0.6667, 0.3333, 0.1166], ["Ga", 0.8333, 0.6667, 0.1166], ["Ga", 0.8333, 0.1667, 0.1166], ["N", 0.1667, 0.6667, 0.131], ["N", 0.3333, 1.0, 0.131], ["N", 0.1667, 0.1667, 0.131], ["N", 0.3333, 0.5, 0.131], ["N", 0.5, 0.8333, 0.131], ["N", 0.5, 0.3333, 0.131], ["N", 0.6667, 0.6667, 0.131], ["N", 0.8333, 1.0, 0.131], ["N", 0.6667, 0.1667, 0.131], ["N", 0.8333, 0.5, 0.131], ["N", 0.0, 0.8333, 0.131], ["N", 1.0, 0.3333, 0.131], ["Ga", 0.1667, 0.6667, 0.1749], ["Ga", 0.3333, 1.0, 0.1749], ["Ga", 0.1667, 0.1667, 0.1749], ["Ga", 0.3333, 0.5, 0.1749], ["Ga", 0.5, 0.8333, 0.1749], ["Ga", 0.5, 0.3333, 0.1749], ["Ga", 0.6667, 0.6667, 0.1749], ["Ga", 0.8333, 1.0, 0.1749], ["Ga", 0.6667, 0.1667, 0.1749], ["Ga", 0.8333, 0.5, 0.1749], ["Ga", 0.0, 0.8333, 0.1749], ["Ga", 1.0, 0.3333, 0.1749], ["N", 0.0, 0.5, 0.1893], ["N", 0.1667, 0.8333, 0.1893], ["N", 0.0, 0.0, 0.1893], ["N", 0.1667, 0.3333, 0.1893], ["N", 0.3333, 0.6667, 0.1893], ["N", 0.3333, 0.1667, 0.1893], ["N", 0.5, 0.5, 0.1893], ["N", 0.6667, 0.8333, 0.1893], ["N", 0.5, 0.0, 0.1893], ["N", 0.6667, 0.3333, 0.1893], ["N", 0.8333, 0.6667, 0.1893], ["N", 0.8333, 0.1667, 0.1893], ["Ga", 0.0, 0.5, 0.2333], ["Ga", 0.1667, 0.8333, 0.2333], ["Ga", 0.0, 0.0, 0.2333], ["Ga", 0.1667, 0.3333, 0.2333], ["Ga", 0.3333, 0.6667, 0.2333], ["Ga", 0.3333, 0.1667, 0.2333], ["Ga", 0.5, 0.5, 0.2333], ["Ga", 0.6667, 0.8333, 0.2333], ["Ga", 0.5, 0.0, 0.2333], ["Ga", 0.6667, 0.3333, 0.2333], ["Ga", 0.8333, 0.6667, 0.2333], ["Ga", 0.8333, 0.1667, 0.2333], ["N", 0.1667, 0.6667, 0.2476], ["N", 0.3333, 1.0, 0.2476], ["N", 0.1667, 0.1667, 0.2476], ["N", 0.3333, 0.5, 0.2476], ["N", 0.5, 0.8333, 0.2476], ["N", 0.5, 0.3333, 0.2476], ["N", 0.6667, 0.6667, 0.2476], ["N", 0.8333, 1.0, 0.2476], ["N", 0.6667, 0.1667, 0.2476], ["N", 0.8333, 0.5, 0.2476], ["N", 0.0, 0.8333, 0.2476], ["N", 1.0, 0.3333, 0.2476], ["H", 0.3333, 1.0, 0.2705], ["H", 0.1667, 0.1667, 0.2705], ["H", 0.3333, 0.5, 0.2705], ["H", 0.5, 0.8333, 0.2705], ["H", 0.6667, 0.6667, 0.2705], ["H", 0.6667, 0.1667, 0.2705], ["H", 0.8333, 0.5, 0.2705], ["H", 0.0, 0.8333, 0.2705], ["H", 1.0, 0.3333, 0.2705], ["O", 0.0975, 0.1651, 0.7818], ["Hf", 0.753, 0.5459, 0.9255], ["O", 0.6262, 0.6071, 0.9057], ["O", 0.324, 0.6535, 0.6692], ["Hf", 0.4971, 0.6607, 0.9339], ["O", 0.2003, 0.6772, 0.9057], ["O", 0.7188, 0.3786, 0.9006], ["Hf", 0.9209, 0.8637, 0.8272], ["O", 0.5197, 0.5014, 0.6705], ["O", 0.0902, 0.5701, 0.728], ["O", 0.0064, 0.5785, 0.7844], ["O", 0.3754, 0.6081, 0.7199], ["Hf", 0.399, 0.6394, 0.8111], ["O", 0.1765, 0.8347, 0.9598], ["Zr", 0.0041, 0.452, 0.8205], ["N", 0.098, 0.8325, 0.7276], ["O", 0.0799, 0.8652, 0.847], ["Hf", 0.4608, 0.2252, 0.7537], ["O", 0.5647, 0.9756, 0.8226], ["N", 0.6741, 0.3334, 0.6757], ["O", 0.4396, 0.259, 0.9032], ["O", 0.0044, 0.9842, 0.9598], ["Hf", 0.9629, 0.1933, 0.7529], ["Zr", 0.5126, 0.9087, 0.8674], ["O", 0.4922, 0.4986, 0.9586], ["O", 0.342, 0.4772, 0.778], ["O", 0.0051, 0.3221, 0.9013], ["Hf", 0.3623, 0.9416, 0.8111], ["N", 0.945, 0.0112, 0.7298], ["O", 0.195, 0.9037, 0.7844], ["O", 0.2569, 0.1197, 0.7321], ["Hf", 0.8215, 0.2932, 0.8812], ["N", 0.6573, 0.912, 0.7218], ["O", 0.9629, 0.2708, 0.8457], ["O", 0.7557, 0.7043, 0.8403], ["Hf", 0.8015, 0.862, 0.6941], ["O", 0.1801, 0.918, 0.9042], ["O", 0.4365, 0.0161, 0.8989], ["O", 0.4957, 0.1251, 0.7209], ["O", 0.9136, 0.3016, 0.7868], ["Hf", 0.5714, 0.2776, 0.8185], ["O", 0.3971, 0.2754, 0.794], ["N", 0.9248, 0.6864, 0.9042], ["O", 0.1782, 0.1724, 0.9046], ["O", 0.0295, 0.5179, 0.6721], ["O", 0.6917, 0.6922, 0.7273], ["Hf", 0.2944, 0.0984, 0.879], ["Hf", 0.4794, 0.81, 0.6973], ["O", 0.4914, 0.0136, 0.9576], ["Hf", 0.6807, 0.172, 0.6965], ["O", 0.2797, 0.1276, 0.6732], ["Hf", 0.3212, 0.3159, 0.9333], ["Hf", 0.2514, 0.3102, 0.8103], ["O", 0.8213, 0.2586, 0.7313], ["O", 0.516, 0.4079, 0.7316], ["O", 0.7125, 0.1629, 0.9179], ["Zr", 0.1492, 0.491, 0.9303], ["Hf", 0.1781, 0.4875, 0.6978], ["O", 0.6695, 0.3626, 0.9579], ["Hf", 0.0822, 0.7229, 0.8763], ["Hf", 0.1826, 0.7368, 0.7566], ["N", 0.8369, 0.6878, 0.6755], ["Hf", 0.0228, 0.8465, 0.9369], ["O", 0.6389, 0.8173, 0.6676], ["Hf", 0.8551, 0.4265, 0.7567], ["Hf", 0.1299, 0.1659, 0.697], ["O", 0.0188, 0.4947, 0.9585], ["Hf", 0.7351, 0.8647, 0.7584], ["Zr", 0.5794, 0.5784, 0.8603], ["O", 0.6623, 0.8242, 0.9582], ["O", 0.4107, 0.1109, 0.8416], ["O", 0.5118, 0.7313, 0.8502], ["O", 0.192, 0.4847, 0.8187], ["O", 0.8031, 0.141, 0.6703], ["O", 0.9018, 0.8482, 0.7826], ["O", 0.5677, 0.7119, 0.7808], ["O", 0.4063, 0.4794, 0.8341], ["O", 0.1662, 0.8248, 0.6707], ["Hf", 0.5568, 0.1971, 0.9298], ["O", 0.5974, 0.4191, 0.8466], ["O", 0.9771, 0.5245, 0.8599], ["Zr", 0.297, 0.9791, 0.7017], ["O", 0.4858, 0.1047, 0.7846], ["O", 0.3253, 0.7568, 0.7893], ["O", 0.7192, 0.0811, 0.8679], ["O", 0.4862, 0.983, 0.6737], ["Zr", 0.0803, 0.9702, 0.7576], ["Hf", 0.0001, 0.6668, 0.6958], ["N", 0.1191, 0.3113, 0.7246], ["O", 0.192, 0.1809, 0.8481], ["O", 0.1832, 0.3471, 0.9581], ["O", 0.1708, 0.3312, 0.6688], ["O", 0.3409, 0.837, 0.7247], ["O", 0.3375, 0.4917, 0.911], ["O", 0.8434, 0.1291, 0.9625], ["O", 0.5343, 0.8424, 0.9103], ["O", 0.8961, 0.0197, 0.8394], ["O", 0.7502, 0.2848, 0.8335], ["Hf", 0.6617, 0.4976, 0.6952], ["O", 0.6698, 0.362, 0.7756], ["Zr", 0.0217, 0.1602, 0.8768], ["Hf", 0.7822, 0.1128, 0.8221], ["Hf", 0.3331, 0.8483, 0.9321], ["O", 0.8891, 0.0051, 0.9033], ["O", 0.3682, 0.191, 0.9586], ["O", 0.8332, 0.5336, 0.724], ["O", 0.3121, 0.8279, 0.8509], ["Hf", 0.4846, 0.5619, 0.7465], ["N", 0.3374, 0.6785, 0.9552], ["Hf", 0.7488, 0.0046, 0.9308], ["O", 0.8552, 0.6805, 0.9605], ["O", 0.9788, 0.0079, 0.6703], ["O", 0.7889, 0.0339, 0.7818]]}, "definitions": "The barrier for holes is the channel's valence edge less the insulator's, and that for electrons is the insulator's conduction edge less the channel's. By our own rule, the glass's valence edge passes over one filled level for every 20 anions, which in oxides usually puts it 0.2 to 0.7 eV under the highest, and with nitrogen can put it further. Its conduction edge passes over up to as many empty levels that are spread over fewer than ten atoms.", "run_times": ["r²SCAN and HSE06 on the channel's crystal (4 atoms): 11 s on 16 vCPUs (Intel Xeon).", "melt, quench and vibrations of the glass with PET-MAD, 6 runs (102 atoms): 1,364 to 1,924 s each on 4 vCPUs (AMD EPYC, Intel Xeon).", "r²SCAN relaxation of the glass in the DFT code, 6 runs (102 atoms): 224 to 670 s each on 16 vCPUs (Intel Xeon).", "levels of the glass in the DFT code, once with HSE06 and twice with dielectric-dependent PBE0, 6 runs (102 atoms): 634 to 1,462 s each on 16 vCPUs (Intel Xeon).", "melt and quench of the insulator on the channel with PET-MAD, 10 runs (281 atoms): 1,383 to 2,336 s each on 16 vCPUs (AMD EPYC, Intel Xeon).", "r²SCAN relaxation of the stack in the DFT code, 10 runs (371 atoms): 406 to 1,222 s each on 16 vCPUs (Intel Xeon)."]}